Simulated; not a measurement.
{"formula": "Nb3CoAl2C", "space_group": "Fd-3m", "property": "relaxed structure and formation energy", "method": {"name": "r²SCAN", "program": "dft", "known_error": "On magnetic metals in our tests, it missed measured formation enthalpies by 0.08 eV per atom and volumes by 2% on average. Its competing phases and elements may have used any of our builds. Put on one zero, their energies agreed within 0.13 meV per atom in nine of ten, but about one magnetic run in fifty ended in another state."}, "notes": ["A learned potential took the relaxation's first steps, and DFT finished it. No distortion of lower symmetry was looked for, except any that an order of spins or orbitals brings, so the crystal may be unstable against one.", "The hull is built from a list of measured and predicted phases of these elements, in the same method. Most of those were relaxed by a learned potential and then loosely by DFT, which in a few left the potential's cell as it was.", "In our tests the cohesive energies of 22 transition metals missed by 0.4 eV per atom on average, and a compound carries its elements' errors in proportion.", "The states at the Fermi level are averaged over about 0.1 eV.", "Our list of phases has no other structure of this formula, so none was compared.", "r²SCAN puts the magnetic metals Cr, Fe and Co too low in energy beside many of their compounds, so one that has been made can seem unstable, most of all where that element is among its competing phases. In our tests, the formation energies of CoSb, Co₂P, Zr₂Co, HfCo₂, FeGe, FeSi and Cr₃Si lay about 0.1 to 0.2 eV per atom above measured ones, but those of Pt's alloys with Cr or Fe (CrPt₃, FePt, FePt₃ and Fe₃Pt) lay about as far below."], "caution": "Some of these results are doubtful; see the notes after them.", "values": {"formation_energy_eV_per_atom": -0.587, "energy_above_hull_meV_per_atom": 0, "cohesive_energy_eV_per_atom": 6.13, "band_gap_eV": 0.0, "states_at_fermi_level_per_eV_per_atom": 0.5, "unenhanced_sommerfeld_coefficient_mJ_per_K2_per_mol_of_atoms": 1.17, "density_g_per_cm3": 6.88, "volume_Å3_per_atom": 13.92, "magnetic_order": "ferromagnetic", "kind_of_order_is_decided_in_this_method": false, "net_moment_μB_per_formula_unit": 0.19, "dimensions_of_bonding": 3, "is_polar": false, "nearest_neighbours_Å": {"Nb–C": 2.18, "Co–Al": 2.5}, "neighbours": {"Nb": "2 C at 2.18 Å (140° apart), 4 Al (2 at 2.77 and 2 at 2.97 Å), 2 Co at 2.97 Å and 8 Nb (4 at 3.06 and 4 at 3.11 Å)", "Co": "6 Al at 2.50 Å and 6 Nb at 2.97 Å [icosahedron]", "Al": "3 Co at 2.50 Å, 3 Al at 2.67 Å and 6 Nb (3 at 2.77 and 3 at 2.97 Å) [icosahedron]", "C": "6 Nb at 2.18 Å [CNb₆ octahedron]"}, "lowest_mixture_of_other_formulas": [{"formula": "Nb3Al2C", "space_group": "P4_132", "share_of_atoms": 0.632, "formation_energy_eV_per_atom": -0.555, "structure_is_from": "the Materials Project"}, {"formula": "Co2NbAl", "space_group": "Fm-3m", "share_of_atoms": 0.271, "formation_energy_eV_per_atom": -0.458, "structure_is_from": "the Materials Project"}, {"formula": "Nb6C5", "space_group": "C2/m", "share_of_atoms": 0.083, "formation_energy_eV_per_atom": -0.699, "structure_is_from": "the Materials Project"}, {"formula": "CoAl", "space_group": "Pm-3m", "share_of_atoms": 0.015, "formation_energy_eV_per_atom": -0.537, "structure_is_from": "the Materials Project"}], "energy_above_that_mixture_meV_per_atom": -47}, "structure": {"origin_choice": 2, "cell": {"a": 11.595}, "sites": [["Nb", "48f", 0.4354, 0.125, 0.125], ["Co", "16c", 0, 0, 0], ["Al", "32e", 0.2065, 0.2065, 0.2065], ["C", "16d", 0.5, 0.5, 0.5]], "relaxed_in": "r²SCAN", "before_relaxation": {"source": "a guess, made by putting other elements into another crystal's structure, and relaxing or resizing it with learned potentials", "space_group": "Fd-3m", "origin_choice": 2, "cell": {"a": 11.623}, "sites": [["Nb", "48f", 0.435, 0.125, 0.125], ["Co", "16c", 0, 0, 0], ["Al", "32e", 0.2064, 0.2064, 0.2064], ["C", "16d", 0.5, 0.5, 0.5]]}}, "notes_on_the_results": {"notes": ["Another state ties with parallel spins, which are shown by convention.", "The formation energy is relative to bcc Nb, ferromagnetic fcc Co (lower in r²SCAN than its usual form), fcc Al and graphite.", "The relaxed crystal is itself among the listed phases, one built by analogy with a form of Ta₃CoAl₂C.", "The magnetic order is undecided, since the lowest states are too close to rank with confidence. DFT often gives a metal weak moments that the real one lacks, so this one's may not be real."]}, "run_times": {"relaxation_and_ground_state": ["The learned potential PET-OMat, first guess at the structure, which DFT may not use (28 atoms): 12 s on 4 vCPUs (AMD EPYC).", "r²SCAN single point, 3 runs (28 atoms): from 16 s (5×5×5 k-mesh, light settings) to 26 s (6×6×6 k-mesh) on 4 vCPUs (Intel Xeon), summing to 64 s.", "r²SCAN single point, 8 runs (spin-polarised): from 8 s (28 atoms, 5×5×5 k-mesh, light settings) to 4.0 min (56 atoms, 108 k-points) on 16 vCPUs, summing to 9.3 min.", "r²SCAN relaxation, 2 runs (28 atoms, 5×5×5 k-mesh, spin-polarised, 5 steps): 13 to 25 s each on 16 vCPUs (AMD EPYC).", "r²SCAN single point (28 atoms, 5×5×5 k-mesh, spin-polarised, light settings): 52 s on 16 vCPUs (AMD EPYC).", "r²SCAN single point with band energies (28 atoms, 6×6×6 k-mesh, bands at 29 k-points, spin-polarised): 25 s on 16 vCPUs (AMD EPYC).", "Together these used 3.1 vCPU-hours."]}}